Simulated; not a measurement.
{"formula": "CuPd2F11", "space_group": "Ibam", "property": "relaxed structure and formation energy", "method": {"name": "r²SCAN+rVV10", "program": "dft", "known_error": "On layered crystals in our tests, it missed measured formation enthalpies by 0.08 eV per atom and volumes by 1.9% on average; but in 131 F-rich crystals, r²SCAN+rVV10, mostly without a U, made every volume smaller than the measured one, by 6% on average. Its competing phases and elements may have used any of our builds. Put on one zero, their energies agreed within 0.13 meV per atom in nine of ten, but about one magnetic run in fifty ended in another state."}, "notes": ["A learned potential took the relaxation's first steps, and DFT finished it. No distortion of lower symmetry was looked for, except any that an order of spins or orbitals brings, so the crystal may be unstable against one.", "The hull is built from a list of measured and predicted phases of these elements, in the same method. Most of those were relaxed by a learned potential and then loosely by DFT, which in a few left the potential's cell as it was.", "In our tests the cohesive energies of 22 transition metals missed by 0.4 eV per atom on average, and a compound carries its elements' errors in proportion.", "The states at the Fermi level are averaged over about 0.1 eV.", "A label such as F1 counts that element's sites, in the structure's order.", "The formation energy is relative to fcc Cu, fcc Pd (ferromagnetic in r²SCAN+rVV10, unlike the real metal; the moments lower that metal by about 10 meV per Pd atom) and F₂ molecules.", "Our list of phases has no other structure of this formula, so none was compared.", "Without a U, r²SCAN+rVV10 can turn an insulating oxide or halide with moments into a metal.", "r²SCAN+rVV10 can give a metal moments that are too large, or that the real one lacks, and can choose the wrong order."], "caution": "Some of these results are doubtful; see the notes after them.", "structure": {"cell": {"a": 7.634, "b": 10.672, "c": 10.271}, "sites": [["Cu", "4a", 0, 0, 0.25], ["Pd", "8j", 0.2276, 0.4104, 0], ["F", "4d", 0.5, 0, 0], ["F", "8j", 0.0614, 0.8274, 0], ["F", "16k", 0.1459, 0.3102, 0.1335], ["F", "16k", 0.178, 0.0261, 0.1309]], "relaxed_in": "r²SCAN+rVV10", "before_relaxation": {"source": "a calculated one from the Alexandria database", "space_group": "Ibam", "cell": {"a": 7.776, "b": 11.053, "c": 10.478}, "sites": [["Cu", "4a", 0, 0, 0.25], ["Pd", "8j", 0.2266, 0.4104, 0], ["F", "4d", 0.5, 0, 0], ["F", "8j", 0.0639, 0.8259, 0], ["F", "16k", 0.1403, 0.3125, 0.1328], ["F", "16k", 0.1771, 0.024, 0.1311]]}}, "values": {"formation_energy_eV_per_atom": -1.34, "energy_above_hull_meV_per_atom": 137, "cohesive_energy_eV_per_atom": 2.97, "band_gap_eV": 0.0, "states_at_fermi_level_per_eV_per_atom": 0.72, "unenhanced_sommerfeld_coefficient_mJ_per_K2_per_mol_of_atoms": 1.71, "density_g_per_cm3": 3.85, "volume_Å3_per_atom": 14.94, "magnetic_order": "ferrimagnetic", "kind_of_order_is_decided_in_this_method": true, "net_moment_μB_per_formula_unit": 0.0, "dimensions_of_bonding": 2, "is_polar": false, "nearest_neighbours_Å": {"Pd–F": 1.84, "Cu–F": 1.85}, "neighbours": {"Cu": "4 F at 1.85 Å [CuF₄, with angles of 85, 97 and 163°]", "Pd": "6 F at 1.84 to 1.98 Å [PdF₆ octahedron, angles 86 to 96°]", "F1": "2 Pd at 1.98 Å (180° apart)", "F2": "1 Pd at 1.84 Å", "F3": "1 Pd at 1.85 Å", "F4": "1 Cu at 1.85 Å and 1 Pd at 1.96 Å (Cu–F–Pd 129°)"}, "shortest_distances_of_other_pairs_Å": {"Cu–Pd": 3.44, "Pd–Pd": 3.97}, "lowest_mixture_of_other_formulas": [{"formula": "PdF4", "space_group": "I4_1md", "share_of_atoms": 0.714, "formation_energy_eV_per_atom": -1.389, "structure_is_from": "the Materials Project"}, {"formula": "CuF3", "space_group": "R-3c", "share_of_atoms": 0.286, "formation_energy_eV_per_atom": -1.698, "structure_is_from": "our own calculations"}], "energy_above_that_mixture_meV_per_atom": 137}, "notes_on_the_results": {"notes": ["In a separate calculation of its elastic constants at 0 K, a strain lowered the structure's energy, so it came out mechanically unstable. These values are for it undistorted.", "Through its 4 F, Cu shares corners with 4 Pd. Through its 6 F, Pd shares corners with 2 Cu and 1 Pd (Pd–F–Pd 180°).", "The strongest bonds, judged by their lengths, form layers, and the shortest contact between those is F–F at 2.56 Å.", "Any gap is under 0.05 eV. Its Fermi level lies about 0.1 eV below a gap of about 1.2 eV, with 2 holes between them for every 28 atoms."]}, "run_times": {"relaxation_and_ground_state": ["The learned potential PET-MAD, first guess at the structure, which DFT may not use (28 atoms): 14 s on 4 vCPUs (AMD EPYC).", "r²SCAN+rVV10 single point, 15 runs: from 7 s (28 atoms, 75 k-points, light settings) to 3.5 min (112 atoms, 24 k-points, spin-polarised, light settings) on 16 vCPUs (AMD EPYC), summing to 13 min.", "r²SCAN+rVV10 relaxation, 6 runs: from 28 s (28 atoms, 96 k-points, spin-polarised, 2 steps) to 2.8 min (56 atoms, 128 k-points, spin-polarised, 5 steps) on 16 vCPUs (AMD EPYC), summing to 6.0 min.", "r²SCAN+rVV10 single point with band energies, 2 runs (28 atoms, 256 k-points, spin-polarised): 44 s (bands at 15 k-points) and 77 s (bands at 123 k-points) on 16 vCPUs (AMD EPYC).", "Together these used 5.5 vCPU-hours."]}}